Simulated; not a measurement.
{"formula": "YScCu10", "space_group": "Pmmm", "property": "plasma frequency and Fermi velocity", "method": {"name": "r²SCAN", "program": "The DFT code and BoltzTraP2 26.3.1", "known_error": "In our tests on 28 metals, its plasma frequencies missed the measured ones by 13% in the median and were mostly too high, most of all in the magnets Fe and FeSn, at 1.7 and 2.6 times the measured."}, "notes": ["BoltzTraP2 interpolated the bands from 3808 irreducible k-points. The sums over the Fermi surface are at 300 K, without spin–orbit coupling. The plasma frequency is Drude's, unscreened. All electrons are taken to have one mean free path λ, which isn't calculated. Correlations that make electrons heavier are left out."], "structure": {"cell": {"a": 4.045, "b": 4.914, "c": 8.514}, "sites": [["Y", "1a", 0, 0, 0], ["Sc", "1g", 0, 0.5, 0.5], ["Cu", "1d", 0.5, 0, 0.5], ["Cu", "1f", 0.5, 0.5, 0], ["Cu", "2q", 0, 0, 0.3398], ["Cu", "2r", 0, 0.5, 0.1748], ["Cu", "4v", 0.5, 0.2516, 0.254]], "relaxed_in": "r²SCAN", "starting_structure": "a calculated one from the Alexandria database"}, "values": {"plasma_frequency_eV": 5.51, "rms_fermi_velocity_1e5_m_per_s": 5.91, "resistivity_times_mean_free_path_1e-16_ohm_m2": 10.4, "lowest_plasma_frequency_eV": 4.26, "highest_plasma_frequency_eV": 7.34, "resistivity_times_mean_free_path_along_best_axis_1e-16_ohm_m2": 6.38, "resistivity_times_mean_free_path_along_worst_axis_1e-16_ohm_m2": 15.3}, "ground_state": {"method": "r²SCAN", "program": "dft", "energy_above_hull_meV_per_atom": 16, "magnetic_order": "none"}, "notes_on_the_results": {"notes": ["The plasma frequency is 7.34 eV along a, 4.36 along c and 4.26 along b, with a root mean square of 5.51. On their own k-mesh, these sums have 0.47 states per eV and atom at the Fermi level.", "The resistivity times λ is 6.38 × 10⁻¹⁶ Ω m² along a, 14.9 along c and 15.3 along b, with a harmonic mean of 10.4."]}, "run_times": {"this_property": ["r²SCAN single point with band energies, 15 runs (12 atoms, 252 k-points): from 14 s (bands at 216 k-points) to 29 s (bands at 320 k-points) on 16 vCPUs (AMD EPYC), summing to 4.8 min.", "BoltzTraP2, band interpolation and Boltzmann transport, 4 runs (12 atoms, 9 bands): from 5 s (90 irreducible k-points) to 14 s (1,368 irreducible k-points) on 4 vCPUs (AMD EPYC), summing to 31 s.", "BoltzTraP2, band interpolation and Boltzmann transport (12 atoms, 9 bands, 3,808 irreducible k-points): 45 s on 32 vCPUs (AMD EPYC).", "Together these used 1.7 vCPU-hours."]}}